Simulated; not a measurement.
{"material": "amorphous Ta₅₈Pb₃₁Al₁₁ oxide", "nominal_atomic_percent": {"Al": 3.76, "O": 65.81, "Pb": 10.6, "Ta": 19.83}, "how_its_cells_were_made": "The learned potential PET-MAD-S 1.6 cooled 6 melts of about 102 atoms (starting temperature 4300 to 4500 K) at 95 to 99 K/ps, with its pressure corrected to DFT's, to 45% of their starting temperature, and then to 300 K in a few ps. VASP, in r²SCAN+rVV10 without spin, then relaxed each glass's atoms and volume at 0 K. Springs kept the hot anions from pairing. So fast a quench leaves more disorder than a real glass has, and the composition may really crystallise or unmix.", "cell": "Number 3 of 6. One cell's values scatter about the glass's.", "atoms_in_the_cell": {"Al": 4, "O": 67, "Pb": 11, "Ta": 20}, "structure": {"method": "A learned potential's quench, last relaxed in r²SCAN+rVV10 by our DFT code.", "cubic_cell_side_angstrom": 11.718, "positions_angstrom": {"Al": [[4.65, 0.14, 0.79], [8.95, 3.29, 7.35], [4.49, 11.39, 3.32], [0.54, 5.71, 4.05]], "O": [[10.8, 7.42, 11.37], [10.41, 4.07, 6.37], [6.64, 3.36, 1.08], [5.89, 11.53, 11.4], [1.16, 7.41, 3.42], [11.01, 1.63, 11.0], [1.47, 3.08, 0.07], [0.58, 11.18, 10.99], [5.25, 9.81, 3.58], [3.92, 10.52, 1.65], [9.95, 9.75, 10.14], [7.35, 2.38, 8.07], [0.45, 3.24, 8.84], [5.4, 0.8, 2.25], [9.87, 10.92, 1.04], [8.47, 5.35, 1.25], [9.52, 7.26, 8.51], [7.57, 4.08, 6.37], [6.88, 2.19, 4.13], [8.64, 0.42, 10.36], [0.81, 0.95, 1.69], [7.91, 10.03, 4.55], [9.55, 4.59, 8.55], [6.35, 11.31, 8.85], [8.35, 8.96, 6.85], [1.39, 0.81, 5.39], [0.07, 6.36, 5.77], [6.07, 7.33, 2.3], [4.0, 9.84, 9.67], [11.2, 9.29, 7.51], [4.89, 2.83, 6.01], [9.05, 2.11, 5.87], [8.41, 6.1, 10.62], [2.88, 0.44, 3.47], [4.67, 0.2, 5.09], [5.61, 8.93, 0.28], [3.35, 3.72, 9.64], [4.39, 5.05, 3.41], [3.05, 2.93, 4.34], [6.68, 7.59, 5.25], [4.01, 7.55, 3.7], [3.31, 1.06, 0.25], [1.96, 1.21, 9.64], [0.6, 10.3, 3.52], [4.98, 5.7, 5.83], [9.17, 11.15, 7.92], [3.05, 1.42, 7.34], [3.09, 7.86, 1.42], [0.23, 3.93, 4.31], [1.34, 5.2, 2.32], [11.68, 6.15, 8.64], [9.06, 6.54, 6.01], [8.63, 3.23, 10.68], [7.22, 8.93, 9.81], [10.48, 8.73, 4.73], [8.56, 7.49, 3.23], [5.93, 4.95, 10.6], [10.92, 4.61, 10.93], [2.32, 5.64, 4.64], [10.65, 5.94, 3.19], [7.17, 0.48, 6.46], [9.26, 3.67, 3.44], [3.65, 5.38, 1.0], [9.75, 1.99, 8.4], [2.56, 4.05, 6.96], [10.96, 1.29, 3.95], [7.1, 5.23, 3.84]], "Pb": [[7.0, 6.12, 7.24], [1.92, 10.7, 9.05], [11.56, 3.81, 1.41], [3.86, 5.77, 10.53], [6.03, 10.14, 5.97], [8.05, 8.16, 0.07], [4.32, 3.3, 1.79], [7.56, 1.54, 2.12], [11.16, 8.42, 2.31], [0.96, 8.61, 5.41], [9.46, 11.48, 5.6]], "Ta": [[3.24, 1.39, 5.44], [2.87, 6.28, 2.56], [3.56, 4.49, 5.43], [8.66, 8.34, 4.98], [10.3, 11.36, 11.1], [7.88, 0.64, 8.62], [0.95, 0.34, 3.5], [10.57, 5.88, 7.1], [5.71, 6.52, 4.02], [6.75, 2.34, 5.92], [7.48, 4.46, 11.45], [4.68, 8.74, 2.01], [10.32, 6.25, 10.12], [10.49, 3.02, 9.79], [5.73, 10.04, 10.26], [10.42, 2.96, 4.68], [8.79, 5.58, 3.02], [9.6, 9.2, 8.29], [2.28, 2.82, 8.52], [1.51, 1.27, 11.6]]}}, "density": {"method": "The volume that VASP's r²SCAN+rVV10 gave after the learned potential's quench.", "known_error": "It was 4% from the measured density (root mean square) in 45 oxide glasses and dense films.", "g_per_cm3": 7.31}, "thermal_conductivity": {"method": "Calculated by the harmonic theory of Allen and Feldman, in r²SCAN+rVV10 without spin, by our plane-wave PAW DFT code. That relaxed the cell's atoms again at its volume, to 0.003 eV/Å, and found its force constants by perturbation theory, at 500 eV and Γ. They were interpolated to 4×4×4 wavevectors, with the long-ranged forces of the Born charges. A mode's diffusivity sums its couplings to the others by the heat flux, and we gave that sum's delta function a Gaussian's standard deviation of 1 meV, which is four spacings of the lower half of the modes. The modes have Bose–Einstein statistics, and the structure is frozen at every temperature. Anharmonicity, the long free paths of sound waves, any electrons' heat and a film's interfaces are left out.", "known_error": "It usually reads low, and it failed its check on films. For about 55 bulk oxide glasses at room temperature, it gave a median 0.8 of the measured value, and 0.65 to 1.1 for eight in ten. About a quarter of those were measured as diffusivities, which we multiplied by our own heat capacities. For 19 oxide and nitride films the median was 0.8 too, but that range was 0.5 to 1.6, and it predicted the changes between one laboratory's films no better than assuming none. In–Zn and In–Ga–Zn oxides read 0.45 to 0.75, and no oxide of Hf or Zr could be checked. Other temperatures are nearly unchecked, and the cold values can be much lower still, as Si₃N₄'s was at 100 K.", "cautions": ["Some of these results are doubtful; see the notes after them."], "at_300_k_w_per_m_k": 0.493, "along_x_y_and_z_at_300_k_w_per_m_k": [0.506, 0.482, 0.49], "by_temperature_w_per_m_k": {"100 K": 0.26, "150 K": 0.346, "200 K": 0.41, "250 K": 0.457, "300 K": 0.493, "400 K": 0.539, "500 K": 0.566, "600 K": 0.582}, "notes_on_the_results": {"cautions": ["In this cell, some interpolated modes away from Γ are imaginary, and are left out."]}}, "dielectric_response": {"method": "Perturbation theory in r²SCAN+rVV10 by our DFT code, on a shifted 2×2×2 mesh, with the ions' part from the harmonic modes at Γ. One soft mode can dominate that part in a cell.", "known_error": "These weren't themselves checked against measurements. In 356 oxide cells both constants were a median 2% above those of a method in VASP, whose static constant erred by about 25% against measured oxides. That one was 1.6 to 1.8 times too high for five of nine films with much La or Zr, and only 0.4 to 0.6 of the four highest measured constants, those of Nb₂O₅, SrTa₂O₆, LaLuO₃ and a bismuth borate.", "electronic_dielectric_constant": 4.01, "static_dielectric_constant": 18.4, "mean_born_charges_e": {"Al": 3.02, "O": -2.37, "Pb": 3.06, "Ta": 5.64}}, "run_times": ["r²SCAN+rVV10 relaxation, perturbation theory with a field and Allen–Feldman sums in our DFT code (102 atoms): 825 s on 16 vCPUs (AMD EPYC)."]}